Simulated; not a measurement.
{"step": "H2* → 2 H*", "covered_by": "dmpd*, 2 in the cell, or 1.3 a nm²", "abbreviations": {"dmpd": "2,4-dimethylpentadienyl, C7H11"}, "face": "Ru(0001)", "about": "Part of a network of reactions for the thermal atomic layer deposition of Ru on itself. The slab was cut from the crystal at rev-vdW-DF2's lattice (a = 2.711, c = 4.276 Å), and is 6.4 Å thick, with its lowest 50% of atoms held. In rev-vdW-DF2's tests of this slab with Cl, CO and an adatom, a finer k-mesh than the energies' moved an energy of adsorption by up to 0.01 eV (0.5%), a wider cell (where the site was the same) by 0.01 eV (0.6%), and more held layers by 0.07 eV (3.3%), where the percentages are of those energies' mean size.", "method": "Plane-wave PAW DFT in our DFT code. rev-vdW-DF2 made the structures and vibrations, from starts that learned potentials proposed, and r²SCAN+rVV10, optB88-vdW and RPBE are single points on those structures. optB88-vdW is close kin to rev-vdW-DF2, so their agreement shows little. RPBE has no dispersion, so it binds large fragments too weakly, to the slab and to each other. A star marks what is adsorbed. Energies are electronic, with no zero-point energy unless they say so. PET-MAD ran with D3 dispersion. The slab is Ru100, with its lowest 50 atoms held, in a cell of 1.59 nm² by 25 Å, with a dipole correction. Its k-mesh is 2×2 shifted for structures and 3×3 shifted for energies, which are extrapolated from a Gaussian smearing of 0.2 eV. Each energy had a search for lower electronic states. rev-vdW-DF2's also tested for a magnet, and the other methods have spin only where it found one. In a bond or a structure the slab's atoms are marked (s) and the layer's (l), and z is from the slab's highest atom under the layer alone. Atoms count as bonded within 1.22 times the sum of their covalent radii plus 0.1 Å, and hollows of different stacking aren't told apart. Wavenumbers are with the slab held still, so by the reduced mass the stretch of a bond to one of its atoms is too low, by up to about half where that atom is much the lighter. The layer is held still too, so the stretch of a heavy atom's bond to one of its light atoms can be several times too low. The layer's copies are spectators, and whatever the equation names is added to them. Every structure has that same count, which stay whole on the slab but are arranged anew, and its energy is taken against the layer alone, as its own search arranged it, which needn't be the lowest way. What is added can squeeze the spectators into the rest of a small cell, which can cost more than on a wide face at this coverage. Only a metal atom that is added, bare or in a complex, may bond to spectators, and not if one of its ligands is their like. Any other bond to one counts as another species, and so as another step. Whether such a layer would form, or last at a process's temperature, isn't tested here. Each reactant and product is at its lowest found, in a cell of its own with the whole layer. But H2* was sought by landing the free molecule, so a lower form may lie behind a barrier. A path may pass through such a form, and the values still count from the given one.", "the_layer_alone_in_rev-vdW-DF2": {"copies_by_their_bonds": {"C to 1 Ru (×3); C to 3 Ru (×2); H to 1 Ru": 2}}, "search": "The learned potential PET-MAD began 18 scans and 40 guesses with the bonds half made, tried tops in 64 further arrangements of the spectators, and refined the lowest. DFT tried 3 of its lowest paths, and a lower one may exist. Moves between sites, of the spectators too, are taken to be faster than the step.", "known_errors": ["Against 15 barriers of small molecules on Ru, Rh, Ir and NiAl, derived from measurements (three are those of functionals that match molecular beams, one of them RPBE), the mean absolute error was 0.41 eV (46% of the mean size) in rev-vdW-DF2, 0.50 (55%) in r²SCAN+rVV10, 0.35 (39%) in optB88-vdW and 0.16 (18%) in RPBE. On average rev-vdW-DF2 put the 7 from the gas 0.56 eV (77%) too low, the 5 splittings on the surface 0.29 eV (31%) too low and the 3 recombinations 0.28 eV (22%) too high. In rev-vdW-DF2, 29 differences between them of over 0.2 eV (0.87 on average) were 58% off, and 86% had the right sign. So rev-vdW-DF2 missed our pass mark (0.2 eV and 25%, with differences under 50% off and 85% right in sign). RPBE met it. Trends between faces are barely tested. No measured case had a halogen, a precursor or a large ligand, or was on Mo or a silicide.", "That check is of clean faces. Among spectators only two values were checked, water's binding among O on Ru and CO's barrier to burning among O on Rh (with 0.44 of a layer, against the measured 0.5), and the mean absolute error was 0.18 eV (20% of the mean size) in rev-vdW-DF2, 0.33 (37%) in r²SCAN+rVV10, 0.18 (21%) in optB88-vdW and 0.27 (30%) in RPBE. These are too few for a pass.", "A lower arrangement may exist. A fragment that is no step's reactant has seldom had such a start.", "Of 161 random states and tops on covered faces, a search twice as long from another seed found one lower by over 0.1 eV for 29 (18%), by 1.12 eV at most, and only a higher one for 25. It found one for 1 of the 2 that had none.", "In 14 random cases with no spin in the narrower cells, VASP's r²SCAN+rVV10 gave the saddles' heights over their two ends within 0.008 eV of this program's on average (1.0% of their mean size), and 0.04 eV at worst."], "outcome": "The top is a saddle that was converged on DFT's forces, with a negative curvature along its mode. DFT relaxations from its two sides gave the structures before and after it. Those could stop at 0.05 eV/Å, so either may be a shelf and no true minimum.", "top_above_the_reactants_eV": {"covered": {"rev-vdW-DF2": 0.12, "r²SCAN+rVV10": 0.07, "optB88-vdW": 0.17, "RPBE": 0.14, "range": "0.10 eV, 80% of their mean size (0.10 eV without RPBE)"}, "clean": {"rev-vdW-DF2": 0.04, "r²SCAN+rVV10": 0.02, "optB88-vdW": 0.05, "RPBE": 0.04}}, "top_above_the_free_molecule_eV": {"covered": {"rev-vdW-DF2": -0.42, "r²SCAN+rVV10": -0.61, "optB88-vdW": -0.3, "RPBE": -0.16, "range": "0.45 eV, 121% of their mean size (0.31 eV without RPBE)", "signs": "agree"}, "clean": {"rev-vdW-DF2": -0.49, "r²SCAN+rVV10": -0.67, "optB88-vdW": -0.39, "RPBE": -0.25}}, "top_above_the_products_eV": {"covered": {"rev-vdW-DF2": 0.71, "r²SCAN+rVV10": 0.72, "optB88-vdW": 0.71, "RPBE": 0.67, "range": "0.05 eV, 7% of their mean size (0.01 eV without RPBE)"}, "clean": {"rev-vdW-DF2": 0.75, "r²SCAN+rVV10": 0.79, "optB88-vdW": 0.72, "RPBE": 0.7}}, "reaction_energy_eV": {"covered": {"rev-vdW-DF2": -0.59, "r²SCAN+rVV10": -0.65, "optB88-vdW": -0.54, "RPBE": -0.53, "range": "0.12 eV, 21% of their mean size (0.11 eV without RPBE)", "signs": "agree"}, "clean": {"rev-vdW-DF2": -0.71, "r²SCAN+rVV10": -0.77, "optB88-vdW": -0.67, "RPBE": -0.66}}, "rise_of_the_top_from_the_clean_face_eV": {"rev-vdW-DF2": 0.07, "r²SCAN+rVV10": 0.06, "optB88-vdW": 0.09, "RPBE": 0.09, "range": "0.03 eV, of values near zero (0.03 eV without RPBE)", "signs": "agree"}, "entrance": "PET-MAD pressed the molecule through the layer onto the slab and lifted it off in several ways, and DFT relaxed only the highest point of the lowest one or two, with the height of its centre held and springs that keep its bonds from stretching far, which can raise it. A point whose layer then moved by over 0.8 Å is passed over, so the easiest way in may be lower. It lay 5.7 Å from the slab, and at -0.03 eV against the free molecule in rev-vdW-DF2. So no clear barrier over the gas was seen, but the potential may hide one further in.", "rates": {"about": "By transition-state theory, at kT/h over the highest in free energy of the top and the two sides, with no tunnelling, diffusion or count of equivalent paths. Where two fragments meet, a constant is per site, and is to be multiplied by both coverages. The adsorbate's atoms vibrate harmonically on a rigid slab, with imaginary modes and those under 50 cm⁻¹ raised to that, which understates the entropy of what is loosely bound. They leave out the layer's own vibrations and the entropy of its arrangements.", "°C": [200, 300, 400], "forward": {"rev-vdW-DF2_zero_point_change_to_the_top_eV": -0.05, "rev-vdW-DF2_prefactor_over_the_top_at_300_°C_per_s": "6.5e+12", "log10_rate_constant_per_s": {"rev-vdW-DF2": [12.0, 12.2, 12.3], "r²SCAN+rVV10": [12.5, 12.6, 12.7], "optB88-vdW": [11.5, 11.8, 12.0], "RPBE": [11.8, 12.0, 12.1], "range": [1.0, 0.8, 0.7], "range_without_RPBE": [1.0, 0.8, 0.7]}}, "backward": {"rev-vdW-DF2_zero_point_change_to_the_top_eV": -0.03, "rev-vdW-DF2_prefactor_over_the_top_at_300_°C_per_s": "4.1e+13", "log10_rate_constant_per_s": {"rev-vdW-DF2": [6.3, 7.7, 8.6], "r²SCAN+rVV10": [6.2, 7.6, 8.5], "optB88-vdW": [6.3, 7.7, 8.7], "RPBE": [6.7, 8.0, 8.9], "range": [0.5, 0.4, 0.4], "range_without_RPBE": [0.1, 0.1, 0.2]}}, "from_the_gas": {"about": "Of an ideal gas that is trapped at every collision, and then either leaves or takes this step, on 15 sites a nm². It assumes a free way to where the path begins, which may be a ready hole in the layer, so the real chance may be orders of magnitude lower.", "collisions_per_site_and_s_at_10_Pa": [57000.0, 52000.0, 48000.0], "log10_chance_per_collision_if_the_way_in_is_free": {"rev-vdW-DF2": [0.0, 0.0, 0.0], "r²SCAN+rVV10": [0.0, 0.0, 0.0], "optB88-vdW": [0.0, 0.0, 0.0], "RPBE": [-0.1, -0.2, -0.3], "range": [0.1, 0.2, 0.3], "range_without_RPBE": [0.0, 0.0, 0.0]}}}, "in_rev-vdW-DF2": {"apart": {"H2*": "H to 1 Ru (×2)", "H*": "H to 3 Ru"}, "along_the_path": {"before": {"eV_against_the_top_on_the_structures_mesh": -0.01, "parting_H1–H2_Å": 0.95, "bonded": "H to 1 Ru (×2)"}, "top": {"eV_against_the_top_on_the_structures_mesh": 0.0, "parting_H1–H2_Å": 1.1, "bonded": "H to 1 Ru (×2)"}, "after": {"eV_against_the_top_on_the_structures_mesh": -0.71, "parting_H1–H2_Å": 2.73, "bonded": "H to 3 Ru (×2)"}}, "at_the_top": {"bonds_to_the_slab_Å": {"H1–Ru(s)": [1.68], "H2–Ru(s)": [1.67]}, "bader_charge_e": -0.14, "bader_charges_e": {"H1": -0.06, "H2": -0.08}, "work_function_eV": {"the_layer_alone": 3.85, "with_it": 3.8}, "wavenumbers_cm-1": "617i 236 279 348 1813 1869", "to_the_nearest_spectators_Å": ["H1–H(l) 2.63", "H2–H(l) 3.16"], "structure_Å": "H1 0.00 0.00 1.44; H2 1.09 -0.09 1.57; Ru(s) 0.75 0.04 -0.06; H(l) -0.05 2.57 1.99; H(l) 4.15 0.47 2.10"}}, "notes": ["Some of the clean face's values are from a cell of another width."], "doubts": ["Some of these results are doubtful; see the notes after them."], "notes_on_the_results": {"doubts": ["On PET-MAD 9 of 40 starts of H2* on the clean face broke up, so it may split as it lands. Its state is only the lowest that stayed whole."]}, "run_times": ["a search for a fragment's layers with the learned potential PET-MAD (244 atoms): 5,777 s on 16 vCPUs (AMD EPYC).", "anneals by molecular dynamics, and relaxations with a learned potential, and not DFT (136 atoms): 109 s on one shared H100.", "relaxations with a learned potential, and not DFT (136 atoms): 1 s on one shared H100.", "rev-vdW-DF2 relaxation of a slab in our DFT code, 4 runs (136 atoms): 282 to 364 s each on 16 vCPUs (AMD EPYC).", "rev-vdW-DF2 single point on a slab in our DFT code, with a search for lower electronic states, 4 runs (136 to 138 atoms): 92 to 1,024 s each on 16 vCPUs (AMD EPYC).", "a search for a fragment's poses with the learned potential PET-MAD (102 atoms): 235 s on 16 vCPUs (AMD EPYC).", "a search for a step's saddles with the learned potential PET-MAD, 2 runs (102 to 138 atoms): 951 to 2,060 s each on 16 vCPUs (AMD EPYC).", "a search for a fragment's poses among spectators with the learned potential PET-MAD (138 atoms): 727 s on 16 vCPUs (AMD EPYC).", "rev-vdW-DF2 search for a saddle and its ends in our DFT code, with the learned potential PET-MAD choosing the steps (138 atoms): 2,614 s on 16 vCPUs (Intel Xeon).", "r²SCAN+rVV10 single point on a slab in our DFT code, with a search for lower electronic states, 2 runs (136 to 138 atoms): 421 to 489 s each on 16 vCPUs (AMD EPYC).", "optB88-vdW single point on a slab in our DFT code, with a search for lower electronic states, 2 runs (136 to 138 atoms): 100 to 145 s each on 16 vCPUs (AMD EPYC).", "RPBE single point on a slab in our DFT code, with a search for lower electronic states, 2 runs (136 to 138 atoms): 117 to 126 s each on 16 vCPUs (AMD EPYC, Intel Xeon).", "rev-vdW-DF2 force constants of an adsorbate by finite differences in our DFT code (138 atoms): 617 s on 16 vCPUs (Intel Xeon)."]}